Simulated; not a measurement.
{"formula": "Au4Sb2Te3", "space_group": "C2/m", "property": "optical response and colour of a metal", "method": {"name": "r²SCAN+rVV10", "program": "dft", "known_error": "In our tests on 21 metals, its reflectance near 633 nm missed the measured one by 4 percentage points in the median, but by 19 to 28 in copper, TiN and AuAl₂, and in an earlier test by 38 in VN."}, "notes": ["The spectrum is that of independent particles, without local fields or spin–orbit coupling. The free electrons' damping isn't calculated, but taken as 0.1 eV. The transitions between bands are smeared by 0.1 eV, and their lifetimes, which would smooth peaks and dips, are left out.", "A reflectance is a flat surface's at normal incidence, and the colour is that of its mirror reflection in daylight. They and ε are means over polarisations. The film is free-standing and has that mean ε, and the sunlight is AM1.5G. The sphere is far smaller than the wavelength, and a value for a range is a mean over photon energy.", "r²SCAN+rVV10 puts the filled d bands of Au too high, so any transitions from them begin too low, in a true metal by some tenths of an eV.", "The lowest plasmon is taken as the first energy at which ε₁ rises through zero with an ε₂ under 2, or under 5 if that zero is sharp. The strongest peak of energy loss can lie far higher. Over 8 eV ε₁ often grazes zero, so the plasmon can be many eV wide, and another zero could have counted. Its energy hasn't been tested against measurement."], "values": {"unscreened_plasma_energy_of_free_electrons_eV": 5.38, "least_unscreened_plasma_energy_over_polarisations_eV": 4.69, "polarisation_of_plasmon_and_onset": "in the direction in which the crystal conducts best", "lowest_plasmon_eV": 15.38, "interband_onset_eV": null, "reflectance_percent": {"450 nm": 77, "550 nm": 79, "633 nm": 80, "650 nm": 80}, "permittivity_at_633_nm": {"ε1": -27, "ε2": 22}, "interband_ε2": {"0.5 eV": 179, "0.75 eV": 113, "1 eV": 74, "1.25 eV": 53, "1.5 eV": 40, "2 eV": 21, "3 eV": 8.1, "5 eV": 3.7}, "plasmonic_quality_−ε1/ε2_at_633_nm": 1.2, "colour_CIELAB": {"L*": 91, "a*": 0, "b*": 2, "C*": 2}, "sunlight_absorbed_by_an_opaque_piece_percent": 20, "daylight_through_a_10_nm_film_percent": 17, "width_of_hyperbolic_range_eV": 0.0, "absorption_of_a_small_sphere_in_water_um2_per_um3": {"400 to 700 nm": 9.7, "700 to 1350 nm": 2.0}, "mean_interband_ε2_from_800_to_2500_nm": 86}, "structure": {"cell": {"a": 12.267, "b": 4.128, "c": 9.556, "beta": 116.52}, "sites": [["Au", "4i", 0.105, 0, 0.3383], ["Au", "4i", 0.3274, 0, 0.9901], ["Sb", "4i", 0.2437, 0, 0.6667], ["Te", "2a", 0, 0, 0], ["Te", "4i", 0.4377, 0, 0.3108]], "relaxed_in": "r²SCAN+rVV10", "starting_structure": "a calculated one from the Alexandria database"}, "ground_state": {"method": "r²SCAN+rVV10", "program": "dft", "energy_above_hull_meV_per_atom": 75, "magnetic_order": "none"}, "notes_on_the_results": {"notes": ["The free electrons' plasma energy is 5.38 eV (5.8 along b, 5.6 at 11° from a and 4.7 at 16° from c). The plasmon is given for light polarised in the direction in which the crystal conducts best. That polarisation's ε₁ first rises through zero at 10.46 eV, but with an ε₂ of 2.1 that is too damped to count as a plasmon. With such a loss a zero counts only if its width is under a fifth of its energy, and this one's width is 6.57 eV. The lowest zero that is sharp, or has little loss, is the plasmon at 15.38 eV.", "For light polarised in the direction in which the crystal conducts best, the ε₂ of the transitions between bands is already over 1 at 0.3 eV, the lowest energy that is looked at, so no onset is given. A clear window, in which it stays under 1 just above the plasmon, is looked for only where the plasmon lies under 5 eV.", "At 633 nm, depending on the polarisation, the reflectance runs from 78 to 83%, a contrast of 6 points by the unrounded values.", "The absorption of a small sphere of it in water has no strong, clear peak between 0.5 and 5 eV, but rises to 148 μm² per μm³ by 5 eV. The sphere's plasmon needs ε₁ near −3.5 and a small ε₂.", "From 0.48 eV to 0.54 eV, ε₁ is negative for one polarisation and positive for another. But to count as hyperbolic it has to be larger in size than ε₂ in both, and no such range is 0.05 eV wide. Within that stretch it comes nearest at 0.52 eV, where ε is −124 + 195i along b and 3.2 + 195i perpendicular to the ab plane."]}, "run_times": {"this_property": ["r²SCAN+rVV10 single point with independent-particle optics (9 atoms, 288 k-points, 139 bands, k·p interpolation between the k-points): 52 s on 16 vCPUs (AMD EPYC)."]}}